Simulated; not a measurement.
{"formula": "Sr2AcUS6", "space_group": "P2_1/c", "property": "Bader charges", "method": {"name": "r²SCAN+rVV10, with Bader's analysis of the density", "program": "our DFT code", "known_error": "In our tests on over 100 crystals, our DFT code's and VASP's mean charges of an element differed by 0.01 e in the median, and by about 0.3 e at most, in perchlorates, where our DFT code's match a calculation with all the electrons."}, "notes": ["A Bader charge is not an oxidation state: in a salt it's usually smaller, and in an alloy it also counts how the atoms share the space.", "Our own script averages the atoms' charges, and gives any maximum of the density on a bond between two like atoms of a non-metal or metalloid to those atoms.", "The values leave out spin–orbit coupling.", "The remaining notes are on the crystal's structure and ground state.", "A partly filled 5f shell has several states in r²SCAN, and a calculation can end in one that is up to 0.1 eV per atom above the lowest, with another gap and another ranking of the magnetic orders.", "The ground state's moments on uranium are the spins alone, without the orbital moments that spin–orbit coupling brings. The real moments on uranium, and their order, may be quite different, or they may vanish.", "r²SCAN puts the filled 5f levels of uranium too high and the empty ones too low, so the real gap may be much wider than r²SCAN's.", "With spin–orbit coupling a gap in r²SCAN+rVV10 is usually too narrow, so it needn't be nearer the real one than the gap without.", "r²SCAN+rVV10 can choose the wrong magnetic order, or give one to a crystal that really has none."], "caution": "The crystal's structure or ground state is in some doubt; see the notes after the results.", "values": {"mean_charges_e": {"Sr": 1.57, "Ac": 2.07, "U": 2.21, "S": -1.24}, "mean_basin_volumes_Å3": {"Sr": 19.7, "Ac": 24.4, "U": 18.2, "S": 32.5}}, "structure": {"cell": {"a": 7.041, "b": 7.617, "c": 12.447, "beta": 123.85}, "sites": [["Sr", "4e", 0.2801, 0.0831, 0.7502], ["Ac", "2a", 0, 0, 0], ["U", "2d", 0.5, 0, 0.5], ["S", "4e", 0.132, 0.0545, 0.2674], ["S", "4e", 0.2678, 0.6773, 0.067], ["S", "4e", 0.4082, 0.2067, 0.0752]], "relaxed_in": "r²SCAN+rVV10", "starting_structure": "a calculated one from the Alexandria database"}, "ground_state": {"method": "r²SCAN+rVV10", "program": "our DFT code", "energy_above_hull_meV_per_atom": 59, "magnetic_order": "antiferromagnetic"}, "notes_on_the_results": {"notes": ["The remaining notes are on the crystal's structure and ground state.", "The spins lie 7.0 Å or more apart and hardly couple, so they would be paramagnetic at all but the lowest temperatures.", "The ground state's band edges weren't searched for again with spin–orbit coupling, so its gap with that may be too wide."]}, "run_times": {"this_property": ["Our DFT code, r²SCAN+rVV10 single point with Bader charges (40 atoms, 36 k-points, spin-polarised): 2.8 min on 16 vCPUs (Intel Xeon)."]}}